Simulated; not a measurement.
{"series": "The residual resistivity of TaC (rock salt) with Cu on sites of Ta", "what_changes": "their number", "about": "These values are gathered from the members' own records, and the series may have further members that aren't given here. A pair of members is compared in the methods that have both. The methods disagree on it if two put it in opposite orders, each by more than any stated margin, and it's otherwise too close to tell if one is within that margin. Signs are counted likewise. A percentage is null where the mean size is within the margin. Agreement between methods doesn't show that they're right.", "quantities": [{"quantity": "the residual resistivity, in µΩ·cm", "methods_and_checks": ["The Kubo–Greenwood formula on plane-wave DFT in VASP, with our own extrapolation from an added scattering rate η to none, in three random supercells of about 200 sites, with their atoms at rest after relaxations by a learned potential and then PBEsol. The cells' scatter leaves a value unsure by several per cent or more, in all the methods alike, so close members' order is unsure. We didn't calculate whether a crystal would hold so much disorder. We compared about 680 of our results with about 3 defects for each 100 sites, in PBEsol, with the dilute limit by another method and program, which they needn't match exactly. In hosts with ample carriers, about 530 defects with no spin gave a median of 0.99 times that limit, with four fifths between 0.78 and 1.22 times, and all between 0.3 and 2.5. Another 70 weak scatterers, whose limit is under 5 µΩ·cm, gave 0.8 to 2.3 times, and 34 that were run with spin 0.2 to 1.9. In semimetals and other hosts with few carriers, 46 gave 0.1 to 3.3 times. That leaves out the cases that we call unresolved and ten whose guests lay in another place, and no larger amount was compared. The functionals share these errors, so their spread is no bound on them. This method narrowly passed its lab check on crystals. r²SCAN (or PBEsol, for three with moments) was off by a factor of 1.32 on average, where our limit for passing is 1.35, against the measured residual resistivities of 21 crystals with 2 to 26% of vacancies or solutes. It gave 0.6 to 1.3 times the measured value, but 3.5 times for one nitride whose perfect crystal is unstable. It put in the right order all ten pairs that differ only in amount, and whose measured values differ by over 20%. None had interstitials or exchanged atoms, and none was of NiAl, TiN, Ru, Mo, Rh or Ir."], "members": [{"member": "2.9 for each 100 of all its sites, which is 6% of its Ta sites", "r²SCAN": 33.0, "PBEsol": 32.9, "LDA": 33.1}, {"member": "12.0 for each 100 of all its sites, which is 24% of its Ta sites", "note": "A relaxation stopped early, with forces of up to 0.45 eV/Å and pressures of up to 0.4 GPa.", "r²SCAN": 137.0, "PBEsol": 132.0, "LDA": 133.0}], "agreement": {"margin": 2.0, "all methods": {"on_each_member's_sign": {"agree": 2, "disagree": 0}, "on_each_pair's_order": {"agree": 1, "disagree": 0}}, "PBEsol against r²SCAN": {"on_each_member's_sign": {"agree": 2, "disagree": 0}, "on_each_pair's_order": {"agree": 1, "disagree": 0}, "mean_difference": -2.55, "mean_absolute_difference_as_percent_of_the_mean_size": 3.0, "mean_absolute_difference_in_changes_between_members_as_percent_of_their_mean_size": 4.7}, "LDA against r²SCAN": {"on_each_member's_sign": {"agree": 2, "disagree": 0}, "on_each_pair's_order": {"agree": 1, "disagree": 0}, "mean_difference": -1.95, "mean_absolute_difference_as_percent_of_the_mean_size": 2.4, "mean_absolute_difference_in_changes_between_members_as_percent_of_their_mean_size": 3.9}}}]}